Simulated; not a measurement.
{"formula": "SrRuIn4", "space_group": "Cmcm", "property": "Mössbauer parameters", "of": {"nucleus": "99Ru"}, "method": {"name": "r²SCAN", "program": "dft", "known_error": "In our tests its isomer shifts missed 11 measured ones by 0.06 mm/s on average, of a range of 1.9."}, "notes": ["The parameters are for atoms at rest. Velocities are for the γ ray of 89.4 keV. The coupling is eQVzz, for the excited level's tabulated quadrupole moment Q of +231 mb (Stone, IAEA, INDC(NDS)-0833, 2021).", "The isomer shift is against Ru metal, from the density at the nucleus by a straight line that is fitted to the measured shifts of 11 sites. Four of those are complex ions, which we calculated in salts of our own choice. We haven't compared this nucleus's calculated couplings with measured ones.", "Spin–orbit coupling is left out, which can move the gradients at and beside In. In our tests it moved some heavy elements' by next to nothing, and Bi's in Bi₂Se₃ by over half."], "caution": "Some of these results are doubtful; see the notes after them.", "structure": {"cell": {"a": 4.515, "b": 17.474, "c": 7.455}, "sites": [["Sr", "4c", 0, 0.3772, 0.25], ["Ru", "4c", 0, 0.7256, 0.25], ["In", "4a", 0, 0, 0], ["In", "4c", 0, 0.5736, 0.25], ["In", "8f", 0, 0.1879, 0.0504]], "relaxed_in": "r²SCAN", "starting_structure": "a calculated one from the Alexandria database"}, "values": {"sites": {"Ru": {"isomer_shift_mm_per_s": -0.5, "quadrupole_coupling_mm_per_s": -0.26, "Vzz_1e21_V_per_m2": -3.33, "asymmetry": 0.44, "Vzz_axis": "along b (towards a neighbouring In)"}}}, "ground_state": {"method": "r²SCAN", "program": "dft", "energy_above_hull_meV_per_atom": 123, "magnetic_order": "none"}, "notes_on_the_results": {"notes": ["At Ru, a coarser mesh of k-points changes the quadrupole coupling by 0.02 mm/s.", "By Löwdin's projections, Ru's d orbitals hold 7.67 electrons, and dxy + dx²−y² − (dxz + dyz)/2 − dz² is −0.01, with z along the axis of Vzz. These counts move charge from anions to cations, so they compare only between sites with like neighbours, and to about 0.03 electron. A positive imbalance makes Vzz more positive, but uneven p orbitals, which aren't counted, often outweigh it."]}, "run_times": {"this_property": ["r²SCAN single point with electric field gradients, 2 runs (12 atoms): 27 s (756 k-points) and 27 s (360 k-points) on 16 vCPUs (Intel Xeon).", "r²SCAN single point (12 atoms, 360 k-points): 42 s on 16 vCPUs (Intel Xeon).", "Together these used 26 vCPU-minutes."]}}